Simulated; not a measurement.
{"property": "adsorption energy", "adsorbate": "Ti(OtBu)4", "adsorbate_name": "tetrakis(tert-butoxo)titanium", "adsorbate_formula": "C16H36O4Ti", "surface": "bare C54-TiSi₂(001)", "series": ["Adsorption of compounds of Ti on bare C54-TiSi₂(001), changing the ligands"], "definition": "The energy of the slab with one adsorbate, less those of the relaxed clean slab and the free adsorbate, so that a negative one means binding. It has no zero-point, thermal or spin–orbit term.", "method": "Plane-wave PAW DFT, with a dipole correction and Gaussian smearing of 0.2 eV, extrapolated to none. r²SCAN+rVV10 relaxed the slabs at a cutoff of 570 eV with a shifted 2×2 mesh, and their energies are single points with a Γ-centred 3×3 mesh. rev-vdW-DF2, vdW-DF2 and optB88-vdW each relaxed the lowest structure and its references again, with no search of its own (so a looser form may be lower in it) and with the slab scaled to its own lattice, at 510 eV (570 for vdW-DF2 and optB88-vdW). The free adsorbate is in a box, at Γ with 0.01 eV of smearing, relaxed from a conformer that the learned potential OrbMol chose. The DFT code's cutoffs are the middle of a smooth edge, and its single points have its search for lower electronic states. The slab's runs have no spin, and that with the adsorbate was tested for a magnetic state.", "slab": "The slab was cut from the bulk crystal, with 4 atomic layers. The lowest 2 are held at the bulk's places. Its cell has 32 Ti and 64 Si, and one adsorbate on one side, which is 0.64 per nm².", "search": "The learned potential PET-MAD with D3 and another learned potential proposed poses from 240 starts and 48 further moves. DFT took a few steps in 10 trials, and went on to relax 2. The search was for the whole molecule, and didn't look for its reactions, whose products may lie much lower. Starts were put in contact, so a barrier may lie between the gas and a structure here.", "known_errors": "This sort of face wasn't checked against measurements. On others r²SCAN+rVV10 mostly bound small adsorbates too strongly, with mean errors of 23% for atoms, radicals and CO on bare metals, 31% for other molecules there and 41% on bare conducting compounds. Against the RPA on its own structures, on Cu, Ru, Mo and TiN, r²SCAN+rVV10 bound molecules more strongly by 0.42 eV on average (44%, in 38 cases), and atoms and radicals by 0.45 eV (12%, in 17). rev-vdW-DF2 did so by 21% and 13%. In 70 random cases, two searches that were at least as thorough as this one differed by over 0.05 eV in five (by up to 1.2 eV, or about 50%), and in a sixth only one of them found a minimum with the molecule whole. So a lower structure is missed in a few per cent or more. In 25 cases, 1.3 to 2 times the area moved the energy by 0.02 eV on average (1%), and 0.19 at most. On ten metallic faces two more held layers moved CO's and O's energies by 0.06 eV on average (2%), and by 0.13 at most.", "notes": ["This four-layer slab takes a slight (2×1) distortion, which is calculated and not a measured one.", "The energies here count from a higher, metastable form."], "doubts": ["Some of these results are doubtful; see the notes after them."], "adsorption_energy_eV": {"r²SCAN+rVV10": -3.12, "rev-vdW-DF2": -2.91, "vdW-DF2": null, "optB88-vdW": null}, "why_null": {"vdW-DF2": "The slab doesn't keep its form in that functional, where atoms of the clean one moved by up to 1.0 Å.", "optB88-vdW": "The slab doesn't keep its form in that functional, where atoms of the clean one moved by up to 1.1 Å."}, "agreement": "The 2 functionals agree on the sign. They span 0.21 eV, or 7% of r²SCAN+rVV10's value.", "in_r²SCAN+rVV10": {"geometry": {"about": "A bond here is a distance within 0.4 Å of the sum of two covalent radii, or 0.3 Å with H.", "binding": "2 of its O are each bonded to 1 Ti of the surface; its Ti is bonded to 2 Si of the surface; 2 of its H are each bonded to 1 Ti of the surface; 2 of its C are each bonded to 1 Ti of the surface.", "bonds_to_the_surface": {"adsorbate O (which had bonds to 1 C and 1 Ti) to surface Ti": {"ang": [1.97, 1.97], "bond_index_ICOBI": [0.63, 0.63]}, "adsorbate Ti (which had bonds to 4 O) to surface Si": {"ang": [2.63, 2.63], "bond_index_ICOBI": [0.44, 0.44]}, "adsorbate H (which had bonds to 1 C) to surface Ti": {"ang": [2.12, 2.12], "bond_index_ICOBI": [0.05, 0.05]}, "adsorbate C (which had bonds to 1 C and 3 H) to surface Ti": {"ang": [2.69, 2.69], "bond_index_ICOBI": [0.09, 0.09]}}, "height_of_its_lowest_O_over_the_outermost_Si_and_Ti_ang": 2.23, "its_most_changed_bonds_free_and_adsorbed_ang": {"Ti–O": [[1.803, 2.168], [1.814, 2.169], [1.799, 1.876], [1.801, 1.876]], "C–O": [[1.421, 1.463], [1.421, 1.462], [1.421, 1.405], [1.42, 1.405]], "C–C": [[1.525, 1.547], [1.525, 1.547], [1.525, 1.533], [1.525, 1.533]]}, "largest_move_in_the_slab_but_for_H_ang": {"Ti": 0.3}, "shortest_distance_to_its_periodic_images_ang": 3.3}, "parts_of_the_energy_eV": {"straining_the_slab": 0.77, "straining_the_adsorbate": 4.63, "between_its_periodic_images_without_the_slab": -0.05, "joining_the_two_in_those_shapes": -8.47}, "rVV10's_term_within_the_whole_eV": -1.48, "bader_charges_e": {"net_on_the_adsorbate's_atoms": -0.77, "at_its_closest_bonds_before_and_after": {"adsorbate O (which had bonds to 1 C and 1 Ti)": [-1.16, -1.2], "adsorbate Ti (which had bonds to 4 O)": [2.26, 1.95], "surface Si": [-0.58, -0.69], "adsorbate H (which had bonds to 1 C)": [-0.01, -0.07]}}, "dipole_of_the_free_adsorbate_debye": 1.63, "work_function_clean_and_covered_eV": [3.84, 3.23], "d_band_centre_of_the_clean_site_from_the_fermi_level_eV": {"Ti": 0.96}, "structure": {"about": "In Å, from the slab's nearest atom, with z along the outward normal.", "cell_ang": [[12.547, 0.0, 0.0], [-1.763, 12.492, 0.0], [0.0, 0.0, 30.0]], "adsorbate": ["Ti 0.53 2.28 1.99", "C 4.44 1.46 2.41", "C 3.27 1.16 3.37", "C 3.15 -0.37 3.46", "C 3.60 1.72 4.76", "O 2.07 1.74 2.91", "H 4.46 0.65 1.66", "H 4.34 2.46 1.96", "H 5.40 1.41 2.93", "H 2.53 -0.68 4.29", "H 2.73 -0.76 2.53", "H 4.14 -0.81 3.60", "H 3.83 2.79 4.71", "H 4.46 1.20 5.17", "H 2.75 1.57 5.43", "C 3.25 5.11 2.98", "C 1.73 5.09 3.09", "C 1.19 6.52 3.09", "C 1.32 4.41 4.39", "O 1.19 4.35 1.95", "H 3.55 5.66 2.08", "H 3.68 5.61 3.85", "H 3.64 4.10 2.92", "H 1.59 7.09 2.26", "H 1.50 7.01 4.02", "H 0.11 6.53 3.04", "H 1.79 4.93 5.23", "H 0.24 4.44 4.53", "H 1.63 3.37 4.41", "C -2.54 2.84 4.76", "C -2.21 3.40 3.37", "C -2.10 4.93 3.46", "C -3.39 3.10 2.41", "O -1.01 2.83 2.91", "H -3.41 3.36 5.17", "H -2.77 1.78 4.71", "H -1.70 2.99 5.43", "H -1.68 5.32 2.53", "H -1.47 5.24 4.29", "H -3.09 5.37 3.60", "H -3.41 3.92 1.66", "H -3.29 2.11 1.96", "H -4.35 3.15 2.94", "C -0.14 -1.96 3.09", "C -0.67 -0.53 3.09", "C -0.26 0.16 4.39", "C -2.19 -0.55 2.98", "O -0.13 0.22 1.95", "H -0.54 -2.53 2.26", "H 0.95 -1.97 3.04", "H -0.45 -2.45 4.02", "H -0.73 -0.37 5.23", "H -0.58 1.19 4.41", "H 0.81 0.12 4.53", "H -2.50 -1.10 2.08", "H -2.58 0.46 2.92", "H -2.63 -1.05 3.85"], "nearest_atoms_of_the_slab": ["Ti 0.00 0.00 0.00", "Ti 1.05 4.56 0.00", "Ti 4.64 1.49 -0.27", "Ti -3.59 3.07 -0.27", "Si 1.88 1.95 -0.24", "Si -0.83 2.61 -0.24", "Si -2.72 0.65 -0.38", "Si 3.77 3.91 -0.38", "Si -4.42 5.79 -0.24", "Si 5.47 -1.23 -0.24", "Si 2.85 -0.60 -0.35", "Si -1.80 5.17 -0.35", "Si 2.74 6.93 -0.36", "Si -1.69 -2.37 -0.36", "Si 0.16 7.06 -0.32", "Si 0.89 -2.50 -0.32", "Ti 5.42 6.24 -0.33", "Ti -4.37 -1.68 -0.33", "Si 6.31 3.82 -0.31", "Si -5.26 0.74 -0.31", "Ti 1.82 9.34 -0.32", "Ti -0.77 -4.78 -0.32"]}}, "as_the_other_functionals_relaxed_it": {"rev-vdW-DF2": {"lattice_longer_by_percent": 0.6, "bond_from_its_O_to_Ti_ang": 1.97}}, "orbital_levels_from_the_vacuum_eV": {"about": "An empty level within 1.2 eV of the vacuum is left out.", "r²SCAN+rVV10": {"free_adsorbate": {"highest_filled": -6.09, "lowest_empty": -1.42}}}, "notes_on_the_results": {"doubts": ["It counts as whole, but has 2 Ti–O bonds stretched by over 18%, and so has gone part of the way to a reaction."]}, "runs_below": "They are those on the slab with its adsorbate, and any that ran out of memory. The references' had like inputs, and are left out with their warnings. The first steps were stopped after six on purpose, which the DFT code can call a failure.", "run_times": ["relaxations with a learned potential, and not DFT (153 atoms): 61 s on one shared H100.", "search for poses with the learned potential PET-MAD-S 1.6.0 and D3 (153 atoms): 3,514 s on 16 vCPUs (AMD EPYC).", "r²SCAN+rVV10 first steps from several poses in the DFT code, 3 runs (153 atoms): 870 to 1,535 s each on 8 vCPUs (AMD EPYC).", "r²SCAN+rVV10 relaxation, 2 runs (153 atoms): 490 to 744 s each on 8 vCPUs (AMD EPYC).", "r²SCAN+rVV10 single point (153 atoms): 1,315 s on 32 vCPUs (AMD EPYC).", "rev-vdW-DF2 relaxation (153 atoms): 485 s on 8 vCPUs (AMD EPYC).", "rev-vdW-DF2 single point (153 atoms): 118 s on 16 vCPUs (AMD EPYC).", "vdW-DF2 relaxation (153 atoms): 1,653 s on 8 vCPUs (AMD EPYC).", "vdW-DF2 single point (153 atoms): 160 s on 16 vCPUs (AMD EPYC).", "optB88-vdW relaxation (153 atoms): 1,187 s on 8 vCPUs (AMD EPYC).", "optB88-vdW single point (153 atoms): 147 s on 16 vCPUs (AMD EPYC)."]}